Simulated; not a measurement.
{"material": "amorphous Nb₀.₉Zr₀.₁O₂.₄₅ on GaSb", "family": "amorphous insulators on silicon, germanium and other cubic channels", "design": {"channel": "GaSb", "host": "Nb", "guest": "Zr", "share": 0.1, "nitrogen": 0}, "what": "one periodic stack of amorphous Nb₀.₉Zr₀.₁O₂.₄₅ and GaSb(001), with two interfaces", "formula": "Ga48Nb38Zr4O115Sb40", "method": "A stack is periodic, with two abrupt interfaces on GaSb(001), and has no native oxide, interlayer, hydrogen or fixed charge. Both of the channel's faces end in Ga. The insulator has just enough extra anions to take the electrons of the faces' cut bonds. The insulator was melted and quenched between the faces by the learned potential PET-MAD, with every mass set to 25 u, under restraints that keep the channel whole, its back bonds free of anions, the anions apart and the film unpolarised. Then r²SCAN relaxed it for up to about eight steps at one k-point, with the channel's inner planes held, and lined up the two sides by the potentials at their atoms. The insulator's edges are medians over 6 cells of the glass alone, which PET-MAD quenched and r²SCAN relaxed. They are from PBE0 with 1/ε∞ of exact exchange, in one snapshot of PET-MAD's zero-point and 300 K vibrations. The channel's edges are HSE06's at r²SCAN's lattice, with the valence edge raised as spin–orbit coupling raises r²SCAN's. The code is our DFT code, but for the channel's lattice and spin–orbit shift and the glass's ε∞, which are VASP's.", "check_against_measurements": {"summary": "This method failed its check, against internal photoemission from one group on 12 channels and photoemission from seven groups on silicon. Between channels, a change in the insulator's conduction edge over the channel's valence edge was 0.68 eV off (root mean square), where 0.5 was allowed and predicting no change gives 0.70. A change of insulator was 0.69 eV off for electrons, against 0.64, and 0.87 for holes, against 0.92. Without silica, both were about twice as far off as predicting no change. Against internal photoemission, the conduction edges of insulators other than silica lay 0.5 eV too low on silicon, on average, and 0.5 eV too high on germanium. Barriers for holes were 0.7 eV too high on average, and Al₂O₃'s and HfO₂'s on silicon 0.9 to 2.3 eV too high. Nine of the alloy channels weren't compared, SiGe among them. The channel's gap, which the barrier for electrons subtracts, is unchecked, as are the density, the permittivity and the bonds.", "properties": {}}, "caveats": ["The potential feels no long-range field, and it sets where the ions near the interface end up, and so the interface's dipole. Melting eight pairs again in r²SCAN moved their mean barriers by up to 0.7 eV, and the standard errors leave that out.", "A stack has a gap if r²SCAN gives it over 0.3 eV at its one k-point. The others are averaged in, and the mean is unsound if they are the majority.", "By our own rule, a cell is partly crystallised if its cations' strongest Bragg peak is over half a perfect crystal's. Glassy ones have 0.15 to 0.4 of it, and some lie between.", "The hybrid's gaps of these glasses can miss those of real films by about 2 eV either way. Silica's is 9.9 eV against a measured 8.9 (Afanas'ev and Stesmans, 2000)."], "this_stack": {"electron_barrier_ev": 1.375, "hole_barrier_ev": 3.489, "r2scan_gap_at_one_k_point_ev": 1.199}, "mean_of_all_stacks": {"electron_barrier_ev": 0.747, "hole_barrier_ev": 4.116, "percent_with_a_gap": 80.0}, "partly_crystallised": false, "strongest_bragg_peak_of_the_cations": 0.219, "mean_atom_of_the_channel_faces": {"bonds_to_insulator_anions": 2.062, "bonds_to_insulator_cations": 0.0, "bonds_along_the_face": 0.0, "share_with_under_four_bonds": 0.0}, "largest_force_left_ev_angstrom": 0.41, "quench_ps": 13.8, "structure_from_learned_potential": {"lattice_angstrom": [[12.272, 0.0, 0.0], [0.0, 12.272, 0.0], [0.0, 0.0, 39.565]], "sites_fractional": [["Ga", 0.9612, 0.9479, 0.3895], ["Ga", 0.2539, 0.2614, 0.3877], ["Ga", 0.9621, 0.46, 0.388], ["Ga", 0.2523, 0.7731, 0.392], ["Ga", 0.4617, 0.9641, 0.3801], ["Ga", 0.7602, 0.2537, 0.3924], ["Ga", 0.5413, 0.5521, 0.3793], ["Ga", 0.7554, 0.7572, 0.3812], ["Sb", 0.1224, 0.3782, 0.3495], ["Sb", 0.3666, 0.1256, 0.3484], ["Sb", 0.1165, 0.8675, 0.3492], ["Sb", 0.3675, 0.6355, 0.3499], ["Sb", 0.6288, 0.3739, 0.3512], ["Sb", 0.8759, 0.1185, 0.3529], ["Sb", 0.6224, 0.8771, 0.3448], ["Sb", 0.8748, 0.6158, 0.3484], ["Ga", 0.9991, 0.2449, 0.3119], ["Ga", 0.2427, 0.9971, 0.3106], ["Ga", 0.9986, 0.7436, 0.3099], ["Ga", 0.2497, 0.5027, 0.3109], ["Ga", 0.4993, 0.2499, 0.3114], ["Ga", 0.7524, 0.0063, 0.3103], ["Ga", 0.4966, 0.748, 0.3091], ["Ga", 0.7471, 0.496, 0.3098], ["Sb", 0.125, 0.125, 0.2714], ["Sb", 0.375, 0.375, 0.2714], ["Sb", 0.125, 0.625, 0.2714], ["Sb", 0.375, 0.875, 0.2714], ["Sb", 0.625, 0.125, 0.2714], ["Sb", 0.875, 0.375, 0.2714], ["Sb", 0.625, 0.625, 0.2714], ["Sb", 0.875, 0.875, 0.2714], ["Ga", 0.0, 0.0, 0.2326], ["Ga", 0.25, 0.25, 0.2326], ["Ga", 0.0, 0.5, 0.2326], ["Ga", 0.25, 0.75, 0.2326], ["Ga", 0.5, 0.0, 0.2326], ["Ga", 0.75, 0.25, 0.2326], ["Ga", 0.5, 0.5, 0.2326], ["Ga", 0.75, 0.75, 0.2326], ["Sb", 0.125, 0.375, 0.1939], ["Sb", 0.375, 0.125, 0.1939], ["Sb", 0.125, 0.875, 0.1939], ["Sb", 0.375, 0.625, 0.1939], ["Sb", 0.625, 0.375, 0.1939], ["Sb", 0.875, 0.125, 0.1939], ["Sb", 0.625, 0.875, 0.1939], ["Sb", 0.875, 0.625, 0.1939], ["Ga", 0.0, 0.25, 0.1551], ["Ga", 0.25, 0.0, 0.1551], ["Ga", 0.0, 0.75, 0.1551], ["Ga", 0.25, 0.5, 0.1551], ["Ga", 0.5, 0.25, 0.1551], ["Ga", 0.75, 0.0, 0.1551], ["Ga", 0.5, 0.75, 0.1551], ["Ga", 0.75, 0.5, 0.1551], ["Sb", 0.125, 0.125, 0.1163], ["Sb", 0.375, 0.375, 0.1163], ["Sb", 0.125, 0.625, 0.1163], ["Sb", 0.375, 0.875, 0.1163], ["Sb", 0.625, 0.125, 0.1163], ["Sb", 0.875, 0.375, 0.1163], ["Sb", 0.625, 0.625, 0.1163], ["Sb", 0.875, 0.875, 0.1163], ["Ga", 0.9957, 0.0064, 0.079], ["Ga", 0.245, 0.2505, 0.0768], ["Ga", 0.996, 0.505, 0.078], ["Ga", 0.245, 0.7545, 0.08], ["Ga", 0.4962, 0.0038, 0.0749], ["Ga", 0.7495, 0.2499, 0.0758], ["Ga", 0.5096, 0.4931, 0.0795], ["Ga", 0.7468, 0.7528, 0.077], ["Sb", 0.1228, 0.3851, 0.0404], ["Sb", 0.3593, 0.1223, 0.0353], ["Sb", 0.1374, 0.896, 0.0454], ["Sb", 0.3794, 0.6244, 0.0479], ["Sb", 0.6294, 0.3823, 0.0358], ["Sb", 0.8779, 0.1278, 0.037], ["Sb", 0.6267, 0.8774, 0.0356], ["Sb", 0.8738, 0.6307, 0.0381], ["Ga", 0.9892, 0.2788, 0.9992], ["Ga", 0.2418, 0.0008, 0.9886], ["Ga", 0.0015, 0.7824, 0.0107], ["Ga", 0.278, 0.4894, 0.0075], ["Ga", 0.4601, 0.2852, 0.0052], ["Ga", 0.7917, 0.9617, 0.9989], ["Ga", 0.5042, 0.7259, 0.005], ["Ga", 0.72, 0.5474, 0.9974], ["O", 0.0578, 0.2194, 0.5423], ["Nb", 0.8351, 0.5092, 0.5386], ["O", 0.098, 0.6166, 0.7916], ["O", 0.6072, 0.6234, 0.8473], ["Nb", 0.1935, 0.3267, 0.8801], ["O", 0.431, 0.0712, 0.8962], ["O", 0.8247, 0.1274, 0.8823], ["O", 0.2602, 0.3574, 0.5317], ["O", 0.4394, 0.5053, 0.8503], ["Nb", 0.1438, 0.0955, 0.4456], ["O", 0.2242, 0.7112, 0.9137], ["O", 0.1703, 0.499, 0.8889], ["O", 0.8415, 0.3805, 0.899], ["O", 0.2755, 0.6116, 0.8329], ["Nb", 0.9681, 0.1068, 0.5248], ["O", 0.9261, 0.3829, 0.9716], ["O", 0.7088, 0.688, 0.7819], ["Nb", 0.9507, 0.8984, 0.7114], ["O", 0.6853, 0.1676, 0.4211], ["O", 0.6387, 0.6601, 0.3978], ["O", 0.9194, 0.6569, 0.5475], ["O", 0.4898, 0.2458, 0.9606], ["O", 0.4604, 0.0301, 0.8362], ["Nb", 0.5446, 0.4216, 0.8298], ["O", 0.6023, 0.631, 0.9831], ["O", 0.5855, 0.5765, 0.4878], ["O", 0.8542, 0.8485, 0.4061], ["O", 0.6812, 0.5959, 0.7179], ["O", 0.0896, 0.7233, 0.8668], ["Nb", 0.6418, 0.7479, 0.8717], ["Nb", 0.9025, 0.408, 0.4593], ["O", 0.4911, 0.5377, 0.4254], ["O", 0.0891, 0.9995, 0.9756], ["O", 0.475, 0.294, 0.8933], ["O", 0.4778, 0.7828, 0.4544], ["O", 0.3386, 0.8009, 0.85], ["Nb", 0.1925, 0.5092, 0.8104], ["O", 0.8172, 0.8204, 0.7177], ["Nb", 0.2472, 0.5188, 0.5232], ["O", 0.1347, 0.1651, 0.9029], ["O", 0.7553, 0.3384, 0.4704], ["O", 0.9938, 0.7929, 0.4594], ["O", 0.9875, 0.3068, 0.4794], ["O", 0.039, 0.0694, 0.4861], ["O", 0.9375, 0.7511, 0.7962], ["O", 0.1111, 0.2287, 0.9749], ["O", 0.6843, 0.5365, 0.5458], ["Nb", 0.8188, 0.6841, 0.8134], ["O", 0.2358, 0.3789, 0.8382], ["Zr", 0.5863, 0.6006, 0.7582], ["Nb", 0.0835, 0.6112, 0.9009], ["O", 0.2717, 0.491, 0.771], ["O", 0.301, 0.4865, 0.4723], ["O", 0.7791, 0.536, 0.9542], ["Nb", 0.2692, 0.0664, 0.8974], ["Nb", 0.0016, 0.8671, 0.9392], ["O", 0.3735, 0.3975, 0.986], ["Nb", 0.4711, 0.1729, 0.8571], ["O", 0.6559, 0.3879, 0.8587], ["O", 0.2668, 0.8689, 0.4804], ["O", 0.8463, 0.541, 0.8266], ["O", 0.0482, 0.9967, 0.4243], ["O", 0.8205, 0.6971, 0.6536], ["O", 0.6064, 0.337, 0.5349], ["Nb", 0.1485, 0.7717, 0.4775], ["O", 0.9915, 0.4965, 0.4324], ["Nb", 0.8049, 0.6733, 0.7008], ["Nb", 0.1028, 0.7705, 0.7828], ["O", 0.4862, 0.9864, 0.4833], ["O", 0.0437, 0.4389, 0.8194], ["O", 0.9695, 0.988, 0.5521], ["O", 0.0746, 0.8209, 0.5186], ["O", 0.1457, 0.8472, 0.8197], ["O", 0.1251, 0.8981, 0.9122], ["Nb", 0.7165, 0.2637, 0.509], ["O", 0.8236, 0.1496, 0.5192], ["O", 0.2802, 0.0381, 0.4429], ["O", 0.1939, 0.2209, 0.4775], ["O", 0.5892, 0.465, 0.7867], ["O", 0.472, 0.2869, 0.8232], ["O", 0.9934, 0.8622, 0.6661], ["Nb", 0.0407, 0.5985, 0.5794], ["O", 0.3007, 0.1971, 0.8683], ["O", 0.7398, 0.0139, 0.958], ["Nb", 0.5299, 0.6377, 0.9332], ["O", 0.5283, 0.8058, 0.8395], ["O", 0.7413, 0.7274, 0.4552], ["Zr", 0.631, 0.0593, 0.4529], ["Nb", 0.3955, 0.9199, 0.4551], ["O", 0.3271, 0.906, 0.9006], ["Nb", 0.4077, 0.4266, 0.4482], ["Nb", 0.9326, 0.4234, 0.8495], ["Nb", 0.4296, 0.6636, 0.8386], ["O", 0.903, 0.8667, 0.9842], ["O", 0.9245, 0.0342, 0.714], ["O", 0.1904, 0.7334, 0.432], ["O", 0.4531, 0.619, 0.7296], ["Nb", 0.846, 0.834, 0.4623], ["O", 0.2974, 0.8639, 0.9824], ["O", 0.2103, 0.654, 0.5016], ["O", 0.0104, 0.6096, 0.6239], ["O", 0.9507, 0.4755, 0.5709], ["O", 0.6217, 0.16, 0.4921], ["O", 0.2781, 0.3444, 0.9218], ["O", 0.0255, 0.5618, 0.9441], ["Nb", 0.0741, 0.1198, 0.9456], ["O", 0.4673, 0.6859, 0.8931], ["O", 0.1985, 0.995, 0.8606], ["O", 0.4629, 0.6562, 0.7945], ["O", 0.5815, 0.8891, 0.8929], ["O", 0.8186, 0.3604, 0.5365], ["O", 0.505, 0.4883, 0.9319], ["O", 0.0506, 0.8594, 0.7472], ["O", 0.8647, 0.5194, 0.4914], ["O", 0.8475, 0.3015, 0.8394], ["Nb", 0.4279, 0.3504, 0.9332], ["Nb", 0.8126, 0.1119, 0.9304], ["O", 0.8509, 0.8354, 0.5104], ["Nb", 0.453, 0.9154, 0.8695], ["O", 0.4128, 0.519, 0.5351], ["O", 0.3527, 0.3276, 0.4169], ["O", 0.6215, 0.1751, 0.8616], ["Nb", 0.5515, 0.4771, 0.5217], ["O", 0.0952, 0.7686, 0.9708], ["O", 0.9494, 0.7551, 0.917], ["O", 0.0538, 0.7594, 0.5833], ["Zr", 0.9427, 0.7674, 0.6288], ["O", 0.2411, 0.7439, 0.7608], ["O", 0.1414, 0.1975, 0.4115], ["O", 0.7172, 0.2323, 0.9246], ["O", 0.7641, 0.9661, 0.4592], ["O", 0.0448, 0.3359, 0.8774], ["O", 0.9463, 0.0091, 0.9257], ["O", 0.1864, 0.5575, 0.5658], ["O", 0.2504, 0.0764, 0.9462], ["O", 0.9233, 0.1831, 0.955], ["Zr", 0.587, 0.6723, 0.448], ["Nb", 0.9494, 0.8248, 0.5489], ["O", 0.3609, 0.8733, 0.4024], ["O", 0.2451, 0.6024, 0.978], ["O", 0.9514, 0.5405, 0.8855], ["Nb", 0.1351, 0.3077, 0.51], ["Nb", 0.8989, 0.4718, 0.9356], ["O", 0.4299, 0.7197, 0.9613], ["Nb", 0.1956, 0.8391, 0.8692], ["O", 0.5106, 0.9997, 0.4224], ["Nb", 0.7466, 0.2635, 0.8766], ["O", 0.9218, 0.6123, 0.7154], ["O", 0.8671, 0.8392, 0.5901], ["O", 0.6651, 0.6892, 0.9167], ["O", 0.1095, 0.462, 0.506], ["Nb", 0.2503, 0.7381, 0.9594], ["O", 0.2328, 0.5968, 0.7034], ["O", 0.499, 0.3805, 0.4818], ["Nb", 0.3028, 0.6165, 0.7399], ["O", 0.778, 0.7735, 0.8517], ["O", 0.8582, 0.3588, 0.4101]]}, "structure_after_r2scan": {"lattice_angstrom": [[12.272, 0.0, 0.0], [0.0, 12.272, 0.0], [0.0, 0.0, 39.565]], "sites_fractional": [["Ga", 0.9674, 0.9495, 0.3891], ["Ga", 0.2603, 0.2617, 0.3874], ["Ga", 0.9676, 0.4589, 0.3873], ["Ga", 0.2601, 0.7712, 0.3915], ["Ga", 0.4664, 0.9648, 0.3797], ["Ga", 0.7658, 0.2541, 0.3923], ["Ga", 0.5452, 0.5509, 0.3796], ["Ga", 0.76, 0.7566, 0.3816], ["Sb", 0.1266, 0.3772, 0.3493], ["Sb", 0.369, 0.1243, 0.3483], ["Sb", 0.12, 0.8655, 0.3495], ["Sb", 0.3727, 0.6337, 0.35], ["Sb", 0.6318, 0.374, 0.3519], ["Sb", 0.8792, 0.1183, 0.3529], ["Sb", 0.6264, 0.8768, 0.3452], ["Sb", 0.8779, 0.6145, 0.3488], ["Ga", 0.0009, 0.2454, 0.3117], ["Ga", 0.2429, 0.9972, 0.3105], ["Ga", 0.0003, 0.7441, 0.3098], ["Ga", 0.2512, 0.5039, 0.3105], ["Ga", 0.5007, 0.2509, 0.3114], ["Ga", 0.754, 0.0077, 0.3101], ["Ga", 0.4986, 0.7495, 0.309], ["Ga", 0.7481, 0.4967, 0.3099], ["Sb", 0.125, 0.125, 0.2714], ["Sb", 0.375, 0.375, 0.2714], ["Sb", 0.125, 0.625, 0.2714], ["Sb", 0.375, 0.875, 0.2714], ["Sb", 0.625, 0.125, 0.2714], ["Sb", 0.875, 0.375, 0.2714], ["Sb", 0.625, 0.625, 0.2714], ["Sb", 0.875, 0.875, 0.2714], ["Ga", 0.0, 0.0, 0.2326], ["Ga", 0.25, 0.25, 0.2326], ["Ga", 0.0, 0.5, 0.2326], ["Ga", 0.25, 0.75, 0.2326], ["Ga", 0.5, 0.0, 0.2326], ["Ga", 0.75, 0.25, 0.2326], ["Ga", 0.5, 0.5, 0.2326], ["Ga", 0.75, 0.75, 0.2326], ["Sb", 0.125, 0.375, 0.1939], ["Sb", 0.375, 0.125, 0.1939], ["Sb", 0.125, 0.875, 0.1939], ["Sb", 0.375, 0.625, 0.1939], ["Sb", 0.625, 0.375, 0.1939], ["Sb", 0.875, 0.125, 0.1939], ["Sb", 0.625, 0.875, 0.1939], ["Sb", 0.875, 0.625, 0.1939], ["Ga", 0.0, 0.25, 0.1551], ["Ga", 0.25, 0.0, 0.1551], ["Ga", 0.0, 0.75, 0.1551], ["Ga", 0.25, 0.5, 0.1551], ["Ga", 0.5, 0.25, 0.1551], ["Ga", 0.75, 0.0, 0.1551], ["Ga", 0.5, 0.75, 0.1551], ["Ga", 0.75, 0.5, 0.1551], ["Sb", 0.125, 0.125, 0.1163], ["Sb", 0.375, 0.375, 0.1163], ["Sb", 0.125, 0.625, 0.1163], ["Sb", 0.375, 0.875, 0.1163], ["Sb", 0.625, 0.125, 0.1163], ["Sb", 0.875, 0.375, 0.1163], ["Sb", 0.625, 0.625, 0.1163], ["Sb", 0.875, 0.875, 0.1163], ["Ga", 0.9956, 0.0085, 0.0786], ["Ga", 0.2456, 0.2492, 0.076], ["Ga", 0.9994, 0.5008, 0.078], ["Ga", 0.2518, 0.7484, 0.0798], ["Ga", 0.4963, 0.0034, 0.0748], ["Ga", 0.7506, 0.2478, 0.0752], ["Ga", 0.5089, 0.4939, 0.0783], ["Ga", 0.7451, 0.7524, 0.0772], ["Sb", 0.1274, 0.3871, 0.0382], ["Sb", 0.3586, 0.1174, 0.034], ["Sb", 0.1337, 0.8857, 0.0461], ["Sb", 0.3819, 0.623, 0.0435], ["Sb", 0.6278, 0.3774, 0.0345], ["Sb", 0.8796, 0.1276, 0.0346], ["Sb", 0.625, 0.8738, 0.0345], ["Sb", 0.868, 0.622, 0.0393], ["Ga", 0.0015, 0.2748, 0.9972], ["Ga", 0.2383, 0.9794, 0.992], ["Ga", 0.9896, 0.774, 0.0136], ["Ga", 0.2804, 0.4901, 0.0024], ["Ga", 0.4592, 0.281, 0.004], ["Ga", 0.787, 0.961, 0.9987], ["Ga", 0.5149, 0.7195, 0.0014], ["Ga", 0.7277, 0.5333, 0.9956], ["O", 0.0706, 0.2144, 0.542], ["Nb", 0.8466, 0.5054, 0.5386], ["O", 0.1412, 0.5845, 0.7806], ["O", 0.6176, 0.6044, 0.845], ["Nb", 0.2002, 0.2888, 0.8782], ["O", 0.4405, 0.0394, 0.8969], ["O", 0.834, 0.1107, 0.8796], ["O", 0.2716, 0.3567, 0.532], ["O", 0.4536, 0.4784, 0.8436], ["Nb", 0.1524, 0.0962, 0.4452], ["O", 0.2423, 0.6749, 0.9074], ["O", 0.1877, 0.4572, 0.8855], ["O", 0.8416, 0.3683, 0.8931], ["O", 0.2848, 0.5869, 0.8343], ["Nb", 0.981, 0.1013, 0.5252], ["O", 0.9511, 0.3694, 0.9633], ["O", 0.7177, 0.6535, 0.7776], ["Nb", 0.957, 0.8856, 0.7124], ["O", 0.6926, 0.1654, 0.421], ["O", 0.6428, 0.6589, 0.3977], ["O", 0.9302, 0.6512, 0.5482], ["O", 0.4936, 0.2349, 0.9599], ["O", 0.4639, 0.9995, 0.8368], ["Nb", 0.5417, 0.3817, 0.8211], ["O", 0.6122, 0.6175, 0.981], ["O", 0.5981, 0.5732, 0.4871], ["O", 0.8606, 0.8494, 0.4056], ["O", 0.6673, 0.5961, 0.7129], ["O", 0.0876, 0.6933, 0.8664], ["Nb", 0.6571, 0.7266, 0.8692], ["Nb", 0.9141, 0.406, 0.459], ["O", 0.4964, 0.5383, 0.4257], ["O", 0.0901, 0.9842, 0.9757], ["O", 0.4782, 0.2695, 0.8912], ["O", 0.4829, 0.782, 0.455], ["O", 0.3478, 0.7781, 0.8484], ["Nb", 0.2148, 0.475, 0.8115], ["O", 0.8179, 0.8169, 0.7176], ["Nb", 0.2579, 0.5188, 0.5234], ["O", 0.1435, 0.1407, 0.9026], ["O", 0.7687, 0.333, 0.4704], ["O", 0.0031, 0.7974, 0.4588], ["O", 0.0022, 0.3072, 0.479], ["O", 0.0482, 0.0659, 0.4858], ["O", 0.9563, 0.7, 0.7927], ["O", 0.1189, 0.2111, 0.9744], ["O", 0.696, 0.5324, 0.5452], ["Nb", 0.8276, 0.6511, 0.809], ["O", 0.2459, 0.3384, 0.8355], ["Zr", 0.5795, 0.5776, 0.7544], ["Nb", 0.1124, 0.5776, 0.8979], ["O", 0.3038, 0.4523, 0.7752], ["O", 0.3088, 0.481, 0.4726], ["O", 0.7899, 0.5161, 0.9527], ["Nb", 0.2782, 0.0355, 0.8988], ["Nb", 0.9818, 0.8498, 0.9405], ["O", 0.3715, 0.3888, 0.9829], ["Nb", 0.4781, 0.1429, 0.8572], ["O", 0.6596, 0.3529, 0.8477], ["O", 0.271, 0.8713, 0.4798], ["O", 0.8485, 0.5098, 0.8247], ["O", 0.057, 0.0004, 0.423], ["O", 0.8191, 0.6949, 0.6525], ["O", 0.6187, 0.3348, 0.5343], ["Nb", 0.1582, 0.7703, 0.477], ["O", 0.0001, 0.4947, 0.4316], ["Nb", 0.7965, 0.672, 0.6994], ["Nb", 0.1184, 0.7424, 0.7798], ["O", 0.4936, 0.9868, 0.4827], ["O", 0.0592, 0.4281, 0.8176], ["O", 0.9838, 0.9812, 0.5523], ["O", 0.0808, 0.8103, 0.5188], ["O", 0.1579, 0.8101, 0.8191], ["O", 0.1266, 0.8308, 0.9192], ["Nb", 0.73, 0.2597, 0.5092], ["O", 0.8373, 0.1457, 0.5198], ["O", 0.2892, 0.0394, 0.4413], ["O", 0.2055, 0.2184, 0.4782], ["O", 0.5829, 0.4335, 0.7786], ["O", 0.4717, 0.2451, 0.8196], ["O", 0.0003, 0.8514, 0.6669], ["Nb", 0.0509, 0.5952, 0.5804], ["O", 0.3067, 0.1592, 0.867], ["O", 0.7455, 0.0027, 0.9553], ["Nb", 0.538, 0.6235, 0.9313], ["O", 0.5395, 0.7853, 0.838], ["O", 0.7491, 0.7277, 0.4536], ["Zr", 0.6395, 0.0573, 0.4527], ["Nb", 0.4032, 0.9201, 0.4544], ["O", 0.3307, 0.8765, 0.9007], ["Nb", 0.4157, 0.4238, 0.4479], ["Nb", 0.9438, 0.3997, 0.8463], ["Nb", 0.4437, 0.6417, 0.8373], ["O", 0.8963, 0.8609, 0.9859], ["O", 0.939, 0.0226, 0.7159], ["O", 0.1993, 0.7314, 0.4319], ["O", 0.4377, 0.5868, 0.7299], ["Nb", 0.8546, 0.8335, 0.4616], ["O", 0.2878, 0.8416, 0.9789], ["O", 0.2243, 0.653, 0.501], ["O", 0.0155, 0.6043, 0.6248], ["O", 0.9639, 0.4716, 0.5707], ["O", 0.6352, 0.1564, 0.4921], ["O", 0.2829, 0.3107, 0.9202], ["O", 0.0327, 0.5584, 0.9381], ["Nb", 0.0796, 0.1017, 0.9455], ["O", 0.4787, 0.6688, 0.8898], ["O", 0.181, 0.9561, 0.8683], ["O", 0.473, 0.643, 0.7929], ["O", 0.5934, 0.8634, 0.892], ["O", 0.8309, 0.3566, 0.5365], ["O", 0.5008, 0.4751, 0.9297], ["O", 0.0535, 0.8379, 0.748], ["O", 0.8757, 0.5161, 0.4914], ["O", 0.8585, 0.2767, 0.836], ["Nb", 0.4311, 0.3328, 0.931], ["Nb", 0.8205, 0.0992, 0.928], ["O", 0.8597, 0.8299, 0.5101], ["Nb", 0.4616, 0.8857, 0.87], ["O", 0.4247, 0.5173, 0.5345], ["O", 0.3625, 0.3277, 0.4155], ["O", 0.6276, 0.147, 0.8608], ["Nb", 0.5625, 0.4737, 0.521], ["O", 0.0712, 0.7466, 0.9735], ["O", 0.8988, 0.7673, 0.9168], ["O", 0.06, 0.7557, 0.5843], ["Zr", 0.9468, 0.7614, 0.629], ["O", 0.2507, 0.7377, 0.7547], ["O", 0.1481, 0.2021, 0.4124], ["O", 0.7271, 0.2192, 0.9211], ["O", 0.7742, 0.9657, 0.4594], ["O", 0.0525, 0.3032, 0.8724], ["O", 0.9605, 0.9962, 0.9232], ["O", 0.1973, 0.5581, 0.5659], ["O", 0.2549, 0.0468, 0.9457], ["O", 0.9298, 0.1679, 0.953], ["Zr", 0.5935, 0.6719, 0.448], ["Nb", 0.9562, 0.8202, 0.5487], ["O", 0.368, 0.8721, 0.4023], ["O", 0.2428, 0.5984, 0.9714], ["O", 0.9712, 0.5113, 0.8818], ["Nb", 0.1472, 0.3058, 0.5105], ["Nb", 0.9062, 0.4597, 0.9302], ["O", 0.4532, 0.719, 0.9572], ["Nb", 0.202, 0.8027, 0.8691], ["O", 0.5175, 0.9986, 0.422], ["Nb", 0.7545, 0.2436, 0.8723], ["O", 0.9092, 0.6037, 0.7141], ["O", 0.8725, 0.8338, 0.5898], ["O", 0.6762, 0.6637, 0.9132], ["O", 0.1206, 0.4617, 0.5069], ["Nb", 0.218, 0.7358, 0.9543], ["O", 0.2205, 0.5516, 0.7082], ["O", 0.5106, 0.3792, 0.481], ["Nb", 0.2893, 0.5868, 0.7436], ["O", 0.7898, 0.7472, 0.8458], ["O", 0.8659, 0.3584, 0.4096]]}, "definitions": "The barrier for holes is the channel's valence edge less the insulator's, and that for electrons is the insulator's conduction edge less the channel's. By our own rule, the glass's valence edge passes over one filled level for every 20 anions, which in oxides usually puts it 0.2 to 0.7 eV under the highest, and with nitrogen can put it further. Its conduction edge passes over up to as many empty levels that are spread over fewer than ten atoms.", "run_times": ["r²SCAN and HSE06 on the channel's crystal in our DFT code (8 atoms): 64 s on 16 vCPUs (AMD EPYC).", "melt, quench and vibrations of the glass with PET-MAD, 6 runs (100 atoms): 1,898 to 2,114 s each on 4 vCPUs (AMD EPYC).", "r²SCAN relaxation of the glass in our DFT code, 6 runs (100 atoms): 199 to 458 s each on 16 vCPUs (AMD EPYC).", "levels of the glass in our DFT code, once with HSE06 and twice with dielectric-dependent PBE0, 6 runs (100 atoms): 321 to 491 s each on 16 vCPUs (AMD EPYC, Intel Xeon).", "melt and quench of the insulator on the channel with PET-MAD, 10 runs (245 atoms): 671 to 1,405 s each on 16 vCPUs (AMD EPYC, Intel Xeon).", "r²SCAN relaxation of the stack in our DFT code, 10 runs (245 atoms): 485 to 828 s each on 16 vCPUs (AMD EPYC, Intel Xeon)."]}